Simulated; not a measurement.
{"formula": "Cu6Zn3As4S12", "space_group": "R3", "property": "electric field gradients and quadrupole couplings", "method": {"name": "r²SCAN", "program": "dft", "known_error": "In our tests on 74 crystals, 83 quadrupole couplings of various elements lay typically 10% from the measured ones, and within 25% four times in five, though small ones can be far off."}, "notes": ["The gradients are for atoms at rest. Vzz is the tensor's principal value of largest size. A coupling is the size of eQVzz/h, for the isotope's tabulated quadrupole moment Q (Stone, IAEA, INDC(NDS)-0833, 2021). A site's number counts its element's sites in the structure's order.", "The remaining notes are on the crystal's structure and ground state.", "r²SCAN puts Cu's and Ag's filled d levels too high, so such a compound's gap is typically 0.6 to 1.1 eV too narrow, and can close."], "values": {"sites": {"Cu1": {"Vzz_1e21_V_per_m2": 2.89, "asymmetry": 0.61, "Vzz_axis": "at 28° to its shortest bond (to S)", "isotope": "63Cu", "quadrupole_coupling_size_MHz": 15.4, "highest_NQR_line_MHz": 8.14}, "Cu2": {"Vzz_1e21_V_per_m2": 2.66, "asymmetry": 0.54, "Vzz_axis": "at 76° to its shortest bond (to S)", "isotope": "63Cu", "quadrupole_coupling_size_MHz": 14.2, "highest_NQR_line_MHz": 7.43}, "Zn": {"Vzz_1e21_V_per_m2": -1.36, "asymmetry": 0.18, "isotope": "67Zn", "quadrupole_coupling_size_MHz": 4.0, "highest_NQR_line_MHz": 1.19}, "As1": {"Vzz_1e21_V_per_m2": -17.8, "asymmetry": 0.0, "isotope": "75As", "quadrupole_coupling_size_MHz": 134, "highest_NQR_line_MHz": 66.9}, "As2": {"Vzz_1e21_V_per_m2": -18.0, "asymmetry": 0.22, "isotope": "75As", "quadrupole_coupling_size_MHz": 136, "highest_NQR_line_MHz": 68.4}, "S1": {"Vzz_1e21_V_per_m2": 13.1, "asymmetry": 0.29, "isotope": "33S", "quadrupole_coupling_size_MHz": 22.0, "highest_NQR_line_MHz": 11.2}, "S2": {"Vzz_1e21_V_per_m2": 12.6, "asymmetry": 0.37, "isotope": "33S", "quadrupole_coupling_size_MHz": 21.1, "highest_NQR_line_MHz": 10.8}, "S3": {"Vzz_1e21_V_per_m2": 10.8, "asymmetry": 0.34, "isotope": "33S", "quadrupole_coupling_size_MHz": 18.1, "highest_NQR_line_MHz": 9.2}, "S4": {"Vzz_1e21_V_per_m2": 13.9, "asymmetry": 0.08, "isotope": "33S", "quadrupole_coupling_size_MHz": 23.3, "highest_NQR_line_MHz": 11.7}}}, "structure": {"cell": {"a": 13.43, "c": 9.141}, "sites": [["Cu", "9b", 0.037, 0.592, 0], ["Cu", "9b", 0.0526, 0.1674, 0.6776], ["Zn", "9b", 0.1067, 0.3584, 0.9963], ["As", "3a", 0, 0, 0.3121], ["As", "9b", 0.1629, 0.1168, 0.9969], ["S", "9b", 0.0311, 0.5977, 0.7501], ["S", "9b", 0.0453, 0.1694, 0.4274], ["S", "9b", 0.1052, 0.3551, 0.7393], ["S", "9b", 0.1921, 0.1317, 0.7541]], "relaxed_in": "r²SCAN", "starting_structure": "a calculated one from the Materials Cloud three-dimensional crystals database, as copied in the data set Massive Atomic Diversity"}, "ground_state": {"method": "r²SCAN", "program": "dft", "energy_above_hull_meV_per_atom": 32, "magnetic_order": "none"}, "notes_on_the_results": {"notes": ["By Löwdin's projections, Cu1's d orbitals hold 9.78 electrons, and dxy + dx²−y² − (dxz + dyz)/2 − dz² is +0.03, with z along the axis of Vzz; Cu2's d orbitals hold 9.77 electrons, and dxy + dx²−y² − (dxz + dyz)/2 − dz² is +0.02, with z along the axis of Vzz. These counts move charge from anions to cations, so they compare only between sites with like neighbours, and to about 0.03 electron. A positive imbalance makes Vzz more positive, but uneven p orbitals, which aren't counted, often outweigh it."]}, "run_times": {"this_property": ["r²SCAN single point with electric field gradients (25 atoms, 100 k-points): 29 s on 16 vCPUs (AMD EPYC).", "r²SCAN single point (25 atoms, 100 k-points): 38 s on 16 vCPUs (AMD EPYC).", "Together these used 18 vCPU-minutes."]}}